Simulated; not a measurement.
{"series": "Core levels of the products of the adsorption of AlMe2(OiPr) on amorphous SiO₂", "what_changes": "how the surface is ended", "about": "These values are gathered from the members' own records, and the series may have further members that aren't given here. A pair of members is compared in the methods that have both. The methods disagree on it if two put it in opposite orders, each by more than any stated margin, and it's otherwise too close to tell if one is within that margin. Signs are counted likewise. A percentage is null where the mean size is within the margin. Agreement between methods doesn't show that they're right.", "quantities": [{"quantity": "Al 2p3/2 binding energy from the clean face's vacuum level, in eV", "methods_and_checks": ["Plane-wave PAW DFT in VASP 6.6.1, as the difference of total energies with and without a core hole, corrected on a surface for the hole's periodic images. Each functional takes the same structure, which r²SCAN+rVV10 in our DFT code relaxed, mostly from a learned potential's proposal. Each element's binding energies are tied to one measured line, so the functionals' agreement on their size shows little, and it's their changes between members that test them. The runs have a frozen core, and on our test molecules r²SCAN's 2p shifts of Al, Si, P and S were on average 6 to 7% larger than all-electron PySCF's, by up to 0.6 eV, and some metals' were off by as large a share or more. A small shift whose initial- and final-state parts nearly cancel can be off by a larger one. A member with unlike atoms of an element gives the sort that its note names. Unless the quantity names an element, that atom can be of another element from one member to the next, as the one that binds comes first. Outside metals each face has its own zero, its vacuum level, so a change of binding energy between faces includes that of their potentials, and spectra wouldn't show it as it stands. Members can differ in their site and coverage, and their own records have the known errors."], "members": [{"member": "amorphous SiO₂ with 4.1 OH per nm²", "note": "2p3/2 of Al in C4H10AlO, bonded to O and C, and to O of the surface; its sort is unchecked against measurements", "r²SCAN": 80.29, "HSE06": 80.31, "PBEsol": 80.12}, {"member": "dried amorphous SiO₂, with strained, exposed Si and 1.4 free OH per nm²", "note": "2p3/2 of Al in C5H13AlO, bonded to 2 C and O, and to O of the surface; its sort is unchecked against measurements", "r²SCAN": 79.06, "HSE06": 79.02, "PBEsol": 78.94}], "agreement": {"margin": 0.1, "all methods": {"on_each_member's_sign": {"agree": 2, "disagree": 0}, "on_each_pair's_order": {"agree": 1, "disagree": 0}}, "HSE06 against r²SCAN": {"on_each_member's_sign": {"agree": 2, "disagree": 0}, "on_each_pair's_order": {"agree": 1, "disagree": 0}, "mean_difference": -0.01, "mean_absolute_difference_as_percent_of_the_mean_size": 0.0, "mean_absolute_difference_in_changes_between_members_as_percent_of_their_mean_size": 4.9}, "PBEsol against r²SCAN": {"on_each_member's_sign": {"agree": 2, "disagree": 0}, "on_each_pair's_order": {"agree": 1, "disagree": 0}, "mean_difference": -0.145, "mean_absolute_difference_as_percent_of_the_mean_size": 0.2, "mean_absolute_difference_in_changes_between_members_as_percent_of_their_mean_size": 4.1}}}, {"quantity": "shift from free AlMe2(OiPr)'s Al bonded to O and 2 C, in eV", "methods_and_checks": ["Plane-wave PAW DFT in VASP 6.6.1, as the difference of total energies with and without a core hole, corrected on a surface for the hole's periodic images. Each functional takes the same structure, which r²SCAN+rVV10 in our DFT code relaxed, mostly from a learned potential's proposal. Each element's binding energies are tied to one measured line, so the functionals' agreement on their size shows little, and it's their changes between members that test them. The runs have a frozen core, and on our test molecules r²SCAN's 2p shifts of Al, Si, P and S were on average 6 to 7% larger than all-electron PySCF's, by up to 0.6 eV, and some metals' were off by as large a share or more. A small shift whose initial- and final-state parts nearly cancel can be off by a larger one. A member with unlike atoms of an element gives the sort that its note names. Unless the quantity names an element, that atom can be of another element from one member to the next, as the one that binds comes first. Outside metals each face has its own zero, its vacuum level, so a change of binding energy between faces includes that of their potentials, and spectra wouldn't show it as it stands. Members can differ in their site and coverage, and their own records have the known errors."], "members": [{"member": "amorphous SiO₂ with 4.1 OH per nm²", "note": "2p3/2 of Al in C4H10AlO, bonded to O and C, and to O of the surface; counted from free AlMe2(OiPr)'s Al bonded to O and 2 C; its sort is unchecked against measurements", "r²SCAN": 0.85, "HSE06": 0.88, "PBEsol": 0.75}, {"member": "dried amorphous SiO₂, with strained, exposed Si and 1.4 free OH per nm²", "note": "2p3/2 of Al in C5H13AlO, bonded to 2 C and O, and to O of the surface; counted from free AlMe2(OiPr)'s Al bonded to O and 2 C; its sort is unchecked against measurements", "r²SCAN": -0.38, "HSE06": -0.41, "PBEsol": -0.44}], "agreement": {"margin": 0.1, "all methods": {"on_each_member's_sign": {"agree": 2, "disagree": 0}, "on_each_pair's_order": {"agree": 1, "disagree": 0}}, "HSE06 against r²SCAN": {"on_each_member's_sign": {"agree": 2, "disagree": 0}, "on_each_pair's_order": {"agree": 1, "disagree": 0}, "mean_difference": 0.0, "mean_absolute_difference_as_percent_of_the_mean_size": 4.9, "mean_absolute_difference_in_changes_between_members_as_percent_of_their_mean_size": 4.9}, "PBEsol against r²SCAN": {"on_each_member's_sign": {"agree": 2, "disagree": 0}, "on_each_pair's_order": {"agree": 1, "disagree": 0}, "mean_difference": -0.08, "mean_absolute_difference_as_percent_of_the_mean_size": 13.0, "mean_absolute_difference_in_changes_between_members_as_percent_of_their_mean_size": 3.3}}}, {"quantity": "C 1s binding energy from the clean face's vacuum level, in eV", "methods_and_checks": ["Plane-wave PAW DFT in VASP 6.6.1, as the difference of total energies with and without a core hole, corrected on a surface for the hole's periodic images. Each functional takes the same structure, which r²SCAN+rVV10 in our DFT code relaxed, mostly from a learned potential's proposal. Each element's binding energies are tied to one measured line, so the functionals' agreement on their size shows little, and it's their changes between members that test them. The runs have a frozen core, and on our test molecules r²SCAN's 2p shifts of Al, Si, P and S were on average 6 to 7% larger than all-electron PySCF's, by up to 0.6 eV, and some metals' were off by as large a share or more. A small shift whose initial- and final-state parts nearly cancel can be off by a larger one. A member with unlike atoms of an element gives the sort that its note names. Unless the quantity names an element, that atom can be of another element from one member to the next, as the one that binds comes first. Outside metals each face has its own zero, its vacuum level, so a change of binding energy between faces includes that of their potentials, and spectra wouldn't show it as it stands. Members can differ in their site and coverage, and their own records have the known errors."], "members": [{"member": "amorphous SiO₂ with 4.1 OH per nm²", "note": "1s of C in CH3, bonded to 3 H, and to Si of the surface; its sort is unchecked against measurements", "r²SCAN": 290.16, "HSE06": 290.22, "PBEsol": 290.12}, {"member": "dried amorphous SiO₂, with strained, exposed Si and 1.4 free OH per nm²", "note": "1s of C in C5H13AlO, bonded to 3 H and Al; its sort is unchecked against measurements", "r²SCAN": 288.99, "HSE06": 289.03, "PBEsol": 289.06}], "agreement": {"margin": 0.1, "all methods": {"on_each_member's_sign": {"agree": 2, "disagree": 0}, "on_each_pair's_order": {"agree": 1, "disagree": 0}}, "HSE06 against r²SCAN": {"on_each_member's_sign": {"agree": 2, "disagree": 0}, "on_each_pair's_order": {"agree": 1, "disagree": 0}, "mean_difference": 0.05, "mean_absolute_difference_as_percent_of_the_mean_size": 0.0, "mean_absolute_difference_in_changes_between_members_as_percent_of_their_mean_size": 1.7}, "PBEsol against r²SCAN": {"on_each_member's_sign": {"agree": 2, "disagree": 0}, "on_each_pair's_order": {"agree": 1, "disagree": 0}, "mean_difference": 0.015, "mean_absolute_difference_as_percent_of_the_mean_size": 0.0, "mean_absolute_difference_in_changes_between_members_as_percent_of_their_mean_size": 9.4}}}, {"quantity": "shift from free AlMe2(OiPr)'s C bonded to 3 H and Al, in eV", "methods_and_checks": ["Plane-wave PAW DFT in VASP 6.6.1, as the difference of total energies with and without a core hole, corrected on a surface for the hole's periodic images. Each functional takes the same structure, which r²SCAN+rVV10 in our DFT code relaxed, mostly from a learned potential's proposal. Each element's binding energies are tied to one measured line, so the functionals' agreement on their size shows little, and it's their changes between members that test them. The runs have a frozen core, and on our test molecules r²SCAN's 2p shifts of Al, Si, P and S were on average 6 to 7% larger than all-electron PySCF's, by up to 0.6 eV, and some metals' were off by as large a share or more. A small shift whose initial- and final-state parts nearly cancel can be off by a larger one. A member with unlike atoms of an element gives the sort that its note names. Unless the quantity names an element, that atom can be of another element from one member to the next, as the one that binds comes first. Outside metals each face has its own zero, its vacuum level, so a change of binding energy between faces includes that of their potentials, and spectra wouldn't show it as it stands. Members can differ in their site and coverage, and their own records have the known errors."], "members": [{"member": "amorphous SiO₂ with 4.1 OH per nm²", "note": "1s of C in CH3, bonded to 3 H, and to Si of the surface; counted from free AlMe2(OiPr)'s C bonded to 3 H and Al; its sort is unchecked against measurements", "r²SCAN": 0.58, "HSE06": 0.6, "PBEsol": 0.45}, {"member": "dried amorphous SiO₂, with strained, exposed Si and 1.4 free OH per nm²", "note": "1s of C in C5H13AlO, bonded to 3 H and Al; counted from free AlMe2(OiPr)'s C bonded to 3 H and Al; its sort is unchecked against measurements", "r²SCAN": -0.59, "HSE06": -0.58, "PBEsol": -0.62}], "agreement": {"margin": 0.1, "all methods": {"on_each_member's_sign": {"agree": 2, "disagree": 0}, "on_each_pair's_order": {"agree": 1, "disagree": 0}}, "HSE06 against r²SCAN": {"on_each_member's_sign": {"agree": 2, "disagree": 0}, "on_each_pair's_order": {"agree": 1, "disagree": 0}, "mean_difference": 0.015, "mean_absolute_difference_as_percent_of_the_mean_size": 2.6, "mean_absolute_difference_in_changes_between_members_as_percent_of_their_mean_size": 0.9}, "PBEsol against r²SCAN": {"on_each_member's_sign": {"agree": 2, "disagree": 0}, "on_each_pair's_order": {"agree": 1, "disagree": 0}, "mean_difference": -0.08, "mean_absolute_difference_as_percent_of_the_mean_size": 13.7, "mean_absolute_difference_in_changes_between_members_as_percent_of_their_mean_size": 8.5}}}, {"quantity": "O 1s binding energy from the clean face's vacuum level, in eV", "methods_and_checks": ["Plane-wave PAW DFT in VASP 6.6.1, as the difference of total energies with and without a core hole, corrected on a surface for the hole's periodic images. Each functional takes the same structure, which r²SCAN+rVV10 in our DFT code relaxed, mostly from a learned potential's proposal. Each element's binding energies are tied to one measured line, so the functionals' agreement on their size shows little, and it's their changes between members that test them. The runs have a frozen core, and on our test molecules r²SCAN's 2p shifts of Al, Si, P and S were on average 6 to 7% larger than all-electron PySCF's, by up to 0.6 eV, and some metals' were off by as large a share or more. A small shift whose initial- and final-state parts nearly cancel can be off by a larger one. A member with unlike atoms of an element gives the sort that its note names. Unless the quantity names an element, that atom can be of another element from one member to the next, as the one that binds comes first. Outside metals each face has its own zero, its vacuum level, so a change of binding energy between faces includes that of their potentials, and spectra wouldn't show it as it stands. Members can differ in their site and coverage, and their own records have the known errors."], "members": [{"member": "amorphous SiO₂ with 4.1 OH per nm²", "note": "1s of O in C4H10AlO, bonded to C and Al; its sort is unchecked against measurements", "r²SCAN": 537.44, "HSE06": 537.41, "PBEsol": 537.53}, {"member": "dried amorphous SiO₂, with strained, exposed Si and 1.4 free OH per nm²", "note": "1s of O in C5H13AlO, bonded to C and Al, and to Si of the surface; its sort is unchecked against measurements", "r²SCAN": 539.21, "HSE06": 539.22, "PBEsol": 539.23}], "agreement": {"margin": 0.1, "all methods": {"on_each_member's_sign": {"agree": 2, "disagree": 0}, "on_each_pair's_order": {"agree": 1, "disagree": 0}}, "HSE06 against r²SCAN": {"on_each_member's_sign": {"agree": 2, "disagree": 0}, "on_each_pair's_order": {"agree": 1, "disagree": 0}, "mean_difference": -0.01, "mean_absolute_difference_as_percent_of_the_mean_size": 0.0, "mean_absolute_difference_in_changes_between_members_as_percent_of_their_mean_size": 2.3}, "PBEsol against r²SCAN": {"on_each_member's_sign": {"agree": 2, "disagree": 0}, "on_each_pair's_order": {"agree": 1, "disagree": 0}, "mean_difference": 0.055, "mean_absolute_difference_as_percent_of_the_mean_size": 0.0, "mean_absolute_difference_in_changes_between_members_as_percent_of_their_mean_size": 4.0}}}, {"quantity": "shift from free AlMe2(OiPr)'s O bonded to C and Al, in eV", "methods_and_checks": ["Plane-wave PAW DFT in VASP 6.6.1, as the difference of total energies with and without a core hole, corrected on a surface for the hole's periodic images. Each functional takes the same structure, which r²SCAN+rVV10 in our DFT code relaxed, mostly from a learned potential's proposal. Each element's binding energies are tied to one measured line, so the functionals' agreement on their size shows little, and it's their changes between members that test them. The runs have a frozen core, and on our test molecules r²SCAN's 2p shifts of Al, Si, P and S were on average 6 to 7% larger than all-electron PySCF's, by up to 0.6 eV, and some metals' were off by as large a share or more. A small shift whose initial- and final-state parts nearly cancel can be off by a larger one. A member with unlike atoms of an element gives the sort that its note names. Unless the quantity names an element, that atom can be of another element from one member to the next, as the one that binds comes first. Outside metals each face has its own zero, its vacuum level, so a change of binding energy between faces includes that of their potentials, and spectra wouldn't show it as it stands. Members can differ in their site and coverage, and their own records have the known errors."], "members": [{"member": "amorphous SiO₂ with 4.1 OH per nm²", "note": "1s of O in C4H10AlO, bonded to C and Al; counted from free AlMe2(OiPr)'s O bonded to C and Al; its sort is unchecked against measurements", "r²SCAN": 0.64, "HSE06": 0.66, "PBEsol": 0.61}, {"member": "dried amorphous SiO₂, with strained, exposed Si and 1.4 free OH per nm²", "note": "1s of O in C5H13AlO, bonded to C and Al, and to Si of the surface; counted from free AlMe2(OiPr)'s O bonded to C and Al; its sort is unchecked against measurements", "r²SCAN": 2.41, "HSE06": 2.47, "PBEsol": 2.31}], "agreement": {"margin": 0.1, "all methods": {"on_each_member's_sign": {"agree": 2, "disagree": 0}, "on_each_pair's_order": {"agree": 1, "disagree": 0}}, "HSE06 against r²SCAN": {"on_each_member's_sign": {"agree": 2, "disagree": 0}, "on_each_pair's_order": {"agree": 1, "disagree": 0}, "mean_difference": 0.04, "mean_absolute_difference_as_percent_of_the_mean_size": 2.6, "mean_absolute_difference_in_changes_between_members_as_percent_of_their_mean_size": 2.3}, "PBEsol against r²SCAN": {"on_each_member's_sign": {"agree": 2, "disagree": 0}, "on_each_pair's_order": {"agree": 1, "disagree": 0}, "mean_difference": -0.065, "mean_absolute_difference_as_percent_of_the_mean_size": 4.3, "mean_absolute_difference_in_changes_between_members_as_percent_of_their_mean_size": 4.0}}}, {"quantity": "shift from free AlMe2(OiPr)'s C bonded to H, O and 2 C, in eV", "methods_and_checks": ["Plane-wave PAW DFT in VASP 6.6.1, as the difference of total energies with and without a core hole, corrected on a surface for the hole's periodic images. Each functional takes the same structure, which r²SCAN+rVV10 in our DFT code relaxed, mostly from a learned potential's proposal. Each element's binding energies are tied to one measured line, so the functionals' agreement on their size shows little, and it's their changes between members that test them. The runs have a frozen core, and on our test molecules r²SCAN's 2p shifts of Al, Si, P and S were on average 6 to 7% larger than all-electron PySCF's, by up to 0.6 eV, and some metals' were off by as large a share or more. A small shift whose initial- and final-state parts nearly cancel can be off by a larger one. A member with unlike atoms of an element gives the sort that its note names. Unless the quantity names an element, that atom can be of another element from one member to the next, as the one that binds comes first. Outside metals each face has its own zero, its vacuum level, so a change of binding energy between faces includes that of their potentials, and spectra wouldn't show it as it stands. Members can differ in their site and coverage, and their own records have the known errors."], "members": [{"member": "amorphous SiO₂ with 4.1 OH per nm²", "note": "1s of C in C4H10AlO, bonded to H, O and 2 C; counted from free AlMe2(OiPr)'s C bonded to H, O and 2 C; its sort is unchecked against measurements", "r²SCAN": 0.24, "HSE06": 0.27, "PBEsol": 0.2}, {"member": "dried amorphous SiO₂, with strained, exposed Si and 1.4 free OH per nm²", "note": "1s of C in C5H13AlO, bonded to H, O and 2 C; counted from free AlMe2(OiPr)'s C bonded to H, O and 2 C; its sort is unchecked against measurements", "r²SCAN": 1.32, "HSE06": 1.38, "PBEsol": 1.23}], "agreement": {"margin": 0.1, "all methods": {"on_each_member's_sign": {"agree": 2, "disagree": 0}, "on_each_pair's_order": {"agree": 1, "disagree": 0}}, "HSE06 against r²SCAN": {"on_each_member's_sign": {"agree": 2, "disagree": 0}, "on_each_pair's_order": {"agree": 1, "disagree": 0}, "mean_difference": 0.045, "mean_absolute_difference_as_percent_of_the_mean_size": 5.8, "mean_absolute_difference_in_changes_between_members_as_percent_of_their_mean_size": 2.8}, "PBEsol against r²SCAN": {"on_each_member's_sign": {"agree": 2, "disagree": 0}, "on_each_pair's_order": {"agree": 1, "disagree": 0}, "mean_difference": -0.065, "mean_absolute_difference_as_percent_of_the_mean_size": 8.3, "mean_absolute_difference_in_changes_between_members_as_percent_of_their_mean_size": 4.6}}}, {"quantity": "shift from free AlMe2(OiPr)'s C bonded to 3 H and C, in eV", "methods_and_checks": ["Plane-wave PAW DFT in VASP 6.6.1, as the difference of total energies with and without a core hole, corrected on a surface for the hole's periodic images. Each functional takes the same structure, which r²SCAN+rVV10 in our DFT code relaxed, mostly from a learned potential's proposal. Each element's binding energies are tied to one measured line, so the functionals' agreement on their size shows little, and it's their changes between members that test them. The runs have a frozen core, and on our test molecules r²SCAN's 2p shifts of Al, Si, P and S were on average 6 to 7% larger than all-electron PySCF's, by up to 0.6 eV, and some metals' were off by as large a share or more. A small shift whose initial- and final-state parts nearly cancel can be off by a larger one. A member with unlike atoms of an element gives the sort that its note names. Unless the quantity names an element, that atom can be of another element from one member to the next, as the one that binds comes first. Outside metals each face has its own zero, its vacuum level, so a change of binding energy between faces includes that of their potentials, and spectra wouldn't show it as it stands. Members can differ in their site and coverage, and their own records have the known errors."], "members": [{"member": "amorphous SiO₂ with 4.1 OH per nm²", "note": "1s of C in C4H10AlO, bonded to 3 H and C; counted from free AlMe2(OiPr)'s C bonded to 3 H and C; its sort is unchecked against measurements", "r²SCAN": 0.02, "HSE06": 0.04, "PBEsol": -0.03}, {"member": "dried amorphous SiO₂, with strained, exposed Si and 1.4 free OH per nm²", "note": "1s of C in C5H13AlO, bonded to 3 H and C; counted from free AlMe2(OiPr)'s C bonded to 3 H and C; its sort is unchecked against measurements", "r²SCAN": 0.9, "HSE06": 0.91, "PBEsol": 0.8}], "agreement": {"margin": 0.1, "all methods": {"on_each_member's_sign": {"agree": 1, "disagree": 0, "too_close_to_tell": 1}, "on_each_pair's_order": {"agree": 1, "disagree": 0}}, "HSE06 against r²SCAN": {"on_each_member's_sign": {"agree": 1, "disagree": 0, "too_close_to_tell": 1}, "on_each_pair's_order": {"agree": 1, "disagree": 0}, "mean_difference": 0.015, "mean_absolute_difference_as_percent_of_the_mean_size": 3.3, "mean_absolute_difference_in_changes_between_members_as_percent_of_their_mean_size": 1.1}, "PBEsol against r²SCAN": {"on_each_member's_sign": {"agree": 1, "disagree": 0, "too_close_to_tell": 1}, "on_each_pair's_order": {"agree": 1, "disagree": 0}, "mean_difference": -0.075, "mean_absolute_difference_as_percent_of_the_mean_size": 16.3, "mean_absolute_difference_in_changes_between_members_as_percent_of_their_mean_size": 5.7}}}, {"quantity": "shift from the substrate's own line, of a surface atom that the species has changed, in eV", "methods_and_checks": ["Plane-wave PAW DFT in VASP 6.6.1, as the difference of total energies with and without a core hole, corrected on a surface for the hole's periodic images. Each functional takes the same structure, which r²SCAN+rVV10 in our DFT code relaxed, mostly from a learned potential's proposal. Each element's binding energies are tied to one measured line, so the functionals' agreement on their size shows little, and it's their changes between members that test them. The runs have a frozen core, and on our test molecules r²SCAN's 2p shifts of Al, Si, P and S were on average 6 to 7% larger than all-electron PySCF's, by up to 0.6 eV, and some metals' were off by as large a share or more. A small shift whose initial- and final-state parts nearly cancel can be off by a larger one. A member with unlike atoms of an element gives the sort that its note names. Unless the quantity names an element, that atom can be of another element from one member to the next, as the one that binds comes first. Outside metals each face has its own zero, its vacuum level, so a change of binding energy between faces includes that of their potentials, and spectra wouldn't show it as it stands. Members can differ in their site and coverage, and their own records have the known errors."], "members": [{"member": "amorphous SiO₂ with 4.1 OH per nm²", "note": "2p3/2 of surface Si bonded to 3 O, and to C of the species; its sort is unchecked against measurements", "r²SCAN": -0.67, "HSE06": -0.67, "PBEsol": -0.61}, {"member": "dried amorphous SiO₂, with strained, exposed Si and 1.4 free OH per nm²", "note": "1s of surface O bonded to Si, and to Al of the species; its sort is unchecked against measurements", "r²SCAN": -1.48, "HSE06": -1.53, "PBEsol": -1.46}], "agreement": {"margin": 0.1, "all methods": {"on_each_member's_sign": {"agree": 2, "disagree": 0}, "on_each_pair's_order": {"agree": 1, "disagree": 0}}, "HSE06 against r²SCAN": {"on_each_member's_sign": {"agree": 2, "disagree": 0}, "on_each_pair's_order": {"agree": 1, "disagree": 0}, "mean_difference": -0.025, "mean_absolute_difference_as_percent_of_the_mean_size": 2.3, "mean_absolute_difference_in_changes_between_members_as_percent_of_their_mean_size": 6.2}, "PBEsol against r²SCAN": {"on_each_member's_sign": {"agree": 2, "disagree": 0}, "on_each_pair's_order": {"agree": 1, "disagree": 0}, "mean_difference": 0.04, "mean_absolute_difference_as_percent_of_the_mean_size": 3.7, "mean_absolute_difference_in_changes_between_members_as_percent_of_their_mean_size": 4.9}}}]}